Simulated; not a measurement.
{"formula": "Ba3Er2O5F2", "space_group": "I4/mmm", "property": "relaxed structure and formation energy", "method": {"name": "r²SCAN", "program": "our DFT code", "known_error": "On compounds of trivalent lanthanides with 4f in the core in our tests, it missed measured volumes by 1.5% and five formation enthalpies by 0.1 eV per atom on average. Its competing phases and elements may have used any of our builds. Put on one zero, their energies agreed within 0.13 meV per atom in nine of ten, but about one magnetic run in fifty ended in another state."}, "notes": ["A learned potential took the relaxation's first steps, and DFT finished it. No distortion of lower symmetry was looked for, except any that an order of spins or orbitals brings, so the crystal may be unstable against one.", "The hull is built from a list of measured and predicted phases of these elements, in the same method. Most of those were relaxed by a learned potential and then loosely by DFT, which in a few left the potential's cell as it was.", "A label such as Ba1 counts that element's sites, in the structure's order.", "Our list of phases has no other structure of this formula, so none was compared.", "Er is calculated as trivalent, with its 4f electrons held in the core, so their moment and levels are left out. Its PAW file is pslibrary's, regenerated with an added f projector that was set by agreement with VASP.", "Holding 4f in the core leaves false steps in formation energy from one lanthanide to the next. In our tests against measurement, and relative to La₂O₃, the sesquioxides in plain r²SCAN are bound too weakly by 0.4 eV for each Pr, 0.25 for Nd and 0.1 for Sm, and too strongly by up to 0.1 for Tb to Er and 0.2 for Tm. Gd's and Lu's, with 4f in the valence, are 0.15 and 0.2 too weak on that scale. The steps are smaller in alloys. The energy above the hull mostly cancels these steps. A frozen 4f shell overstates the lanthanides' contraction. In our r²SCAN tests against measured cells, insulators' volumes were typically 2% too large with Pr or Nd and 1 to 2% too small with Dy to Tm, against 0.5% too large with Y, La or Lu.", "The gap in r²SCAN is usually too narrow, but the 4f levels that are left out, above all Pr's and Tb's, can really lie inside a wide gap, and make the real one narrower still."], "values": {"formation_energy_eV_per_atom": -3.636, "energy_above_hull_meV_per_atom": 8, "band_gap_eV": 4.26, "gap_is_direct": true, "least_direct_gap_eV": 4.26, "density_g_per_cm3": 6.76, "volume_Å3_per_atom": 17.71, "magnetic_order_without_4f_moments": "none", "dimensions_of_bonding": 3, "is_polar": false, "nearest_neighbours_Å": {"Er–O": 2.12, "Er–F": 2.44, "Ba–F": 2.68, "Ba–O": 2.68}, "neighbours": {"Ba1": "12 O (4 at 3.08 and 8 at 3.23 Å) [BaO₁₂ cuboctahedron]", "Ba2": "5 F (1 at 2.68 and 4 at 3.14 Å) and 4 O at 2.68 Å", "Er": "5 O (1 at 2.12 and 4 at 2.19 Å) and 1 F at 2.44 Å [ErO₅F octahedron, uneven bonds, angles 83 to 97°]", "O1": "2 Er at 2.12 Å (180° apart) and 4 Ba at 3.08 Å", "O2": "2 Er at 2.19 Å (166° apart) and 4 Ba (2 at 2.68 and 2 at 3.23 Å)", "F": "1 Er at 2.44 Å and 5 Ba (1 at 2.68 and 4 at 3.14 Å)"}, "shortest_distances_of_other_pairs_Å": {"Ba–Er": 3.58, "Ba–Ba": 3.94}, "lowest_mixture_of_other_formulas": [{"formula": "Ba2ErO3F", "space_group": "P4/nmm", "share_of_atoms": 0.583, "formation_energy_eV_per_atom": -3.522, "structure_is_from": "OQMD"}, {"formula": "BaEr2O4", "space_group": "Pnma", "share_of_atoms": 0.292, "formation_energy_eV_per_atom": -3.656, "structure_is_from": "the Materials Project"}, {"formula": "BaF2", "space_group": "Fm-3m", "share_of_atoms": 0.125, "formation_energy_eV_per_atom": -4.183, "structure_is_from": "the Materials Project"}], "energy_above_that_mixture_meV_per_atom": 8}, "structure": {"cell": {"a": 4.359, "c": 22.367}, "sites": [["Ba", "2a", 0, 0, 0], ["Ba", "4e", 0, 0, 0.1763], ["Er", "4e", 0, 0, 0.405], ["O", "2b", 0, 0, 0.5], ["O", "8g", 0, 0.5, 0.1065], ["F", "4e", 0, 0, 0.2961]], "relaxed_in": "r²SCAN", "before_relaxation": {"source": "a calculated one from the Alexandria database", "space_group": "I4/mmm", "cell": {"a": 4.402, "c": 22.658}, "sites": [["Ba", "2a", 0, 0, 0], ["Ba", "4e", 0, 0, 0.176], ["Er", "4e", 0, 0, 0.4056], ["O", "2b", 0, 0, 0.5], ["O", "8g", 0, 0.5, 0.1061], ["F", "4e", 0, 0, 0.2955]]}}, "notes_on_the_results": {"notes": ["Through its 12 O, Ba1 shares faces with 6 Ba and 8 Er, and corners with 12 Ba. Through its 4 O and 5 F, Ba2 shares faces with 5 Ba and 4 Er, edges with 4 Ba, and corners with 8 Ba and 1 Er. Through its 5 O and 1 F, Er shares faces with 8 Ba, and corners with 1 Ba and 5 Er (Er–O–Er 166 to 180°).", "The formation energy is relative to bcc Ba, hcp Er (taken without spin, though weak 5d moments would lower that metal by about 20 meV per atom in r²SCAN with 4f frozen), O₂ molecules and F₂ molecules.", "No moments survive from a start with parallel spins.", "The band gap is direct, at Γ. The valence bands are as high at the zone-boundary point k = (0, 0, 1), to within 0.01 eV. Here k is in the reciprocal axes of the conventional cell."]}, "run_times": {"relaxation_and_ground_state": ["The learned potential PET-OMat, first guess at the structure, which DFT may not use (12 atoms): 6 s on 4 vCPUs (AMD EPYC).", "Our DFT code, r²SCAN single point, 2 runs (12 atoms): 12 s (49 k-points, spin-polarised) and 12 s (243 k-points) on 4 vCPUs (Intel Xeon).", "Our DFT code, r²SCAN relaxation (12 atoms, 49 k-points, 6 steps): 12 s on 4 vCPUs (Intel Xeon).", "Our DFT code, r²SCAN single point with band energies, 2 runs (12 atoms, 49 k-points): 8 s (bands at 6 k-points) and 20 s (bands at 47 k-points) on 4 vCPUs (Intel Xeon).", "Together these used 4.7 vCPU-minutes."]}}